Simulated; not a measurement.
{"formula": "Sr2Pd3In6", "space_group": "P-62m", "property": "plasma frequency and Fermi velocity", "method": {"name": "r²SCAN", "program": "The DFT code and BoltzTraP2 26.3.1", "known_error": "In our tests on 28 metals, its plasma frequencies missed the measured ones by 13% in the median and were mostly too high, most of all in the magnets Fe and FeSn, at 1.7 and 2.6 times the measured."}, "notes": ["BoltzTraP2 interpolated the bands from 450 irreducible k-points. The sums over the Fermi surface are at 300 K, without spin–orbit coupling. The plasma frequency is Drude's, unscreened. All electrons are taken to have one mean free path λ, which isn't calculated. Correlations that make electrons heavier are left out."], "values": {"plasma_frequency_eV": 4.53, "rms_fermi_velocity_1e5_m_per_s": 7.13, "resistivity_times_mean_free_path_1e-16_ohm_m2": 17.8, "lowest_plasma_frequency_eV": 4.3, "highest_plasma_frequency_eV": 4.96, "resistivity_times_mean_free_path_along_best_axis_1e-16_ohm_m2": 14.5, "resistivity_times_mean_free_path_along_worst_axis_1e-16_ohm_m2": 20.0}, "structure": {"cell": {"a": 8.272, "c": 4.626}, "sites": [["Sr", "2c", "1/3", "2/3", 0], ["Pd", "3g", 0.3705, 0, 0.5], ["In", "3f", 0.2064, 0, 0], ["In", "3g", 0.6965, 0, 0.5]], "relaxed_in": "r²SCAN", "starting_structure": "a calculated one from the Alexandria database"}, "ground_state": {"method": "r²SCAN", "program": "dft", "energy_above_hull_meV_per_atom": 61, "magnetic_order": "none"}, "notes_on_the_results": {"notes": ["The plasma frequency is 4.30 eV in the ab plane and 4.96 along c, with a root mean square of 4.53. On their own k-mesh, these sums have 0.38 states per eV and atom at the Fermi level.", "The resistivity times λ is 20.0 × 10⁻¹⁶ Ω m² in the ab plane and 14.5 along c, with a harmonic mean of 17.8."]}, "run_times": {"this_property": ["r²SCAN single point with band energies (11 atoms, 225 k-points, bands at 42 k-points): 35 s on 4 vCPUs (AMD EPYC).", "r²SCAN single point with band energies, 6 runs (11 atoms, 225 k-points): from 13 s (bands at 80 k-points) to 52 s (bands at 320 k-points) on 16 vCPUs, summing to 3.1 min.", "BoltzTraP2, band interpolation and Boltzmann transport, 4 runs (11 atoms): from 5 s (5 bands, 42 irreducible k-points) to 7 s (6 bands, 450 irreducible k-points) on 4 vCPUs (Intel Xeon), summing to 25 s.", "Together these used 53 vCPU-minutes."]}}